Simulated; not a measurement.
{"formula": "Pb4SnF10", "space_group": "R-3m", "property": "effective masses", "method": {"name": "r²SCAN without spin–orbit coupling or phonons, as the bare bands' conductivity masses, averaged over each edge's carriers at 300 K", "program": "The DFT code and BoltzTraP2 26.3.1"}, "notes": ["A carrier's mass is the harmonic mean over directions.", "The distance to the next band is the least at one k-point, among the states within 0.1 eV of the edge.", "Spin–orbit coupling on its heavy atoms can change the masses markedly.", "Values are capped at 50 mₑ. A heavier mass is only rough, and the interpolation's noise can make it far too light.", "Coordinates of k are in the reciprocal axes of the conventional cell.", "The remaining notes are on the crystal's structure and ground state.", "Without spin–orbit coupling, the gap in r²SCAN of a halide of Tl or Pb is typically about 10% too narrow.", "With spin–orbit coupling a gap in r²SCAN is usually too narrow, so it needn't be nearer the real one than the gap without."], "caution": "Some of these results are doubtful; see the notes after them.", "values": {"electron_mass_mₑ": 0.76, "electron_masses_by_direction_mₑ": {"in the ab plane": 0.75, "along c": 0.77}, "electron_density_of_states_mass_mₑ": 2.3, "effective_density_of_conduction_states_at_300_K_per_cm3": 8.7e+19, "conduction_bottom_at": "zone-boundary point k = (0, 0.5, 1)", "distance_to_the_next_conduction_band_eV": 0.16, "hole_mass_mₑ": 3.6, "hole_masses_by_direction_mₑ": {"in the ab plane": 2.4, "along c": "over 50"}, "hole_density_of_states_mass_mₑ": 5.4, "effective_density_of_valence_states_at_300_K_per_cm3": 3.1e+20, "valence_top_at": "near k = (0.33, 0.33, 0)", "distance_to_the_next_valence_band_eV": 1.07}, "structure": {"cell": {"a": 4.175, "c": 51.071}, "sites": [["Pb", "6c", 0, 0, 0.2002], ["Pb", "6c", 0, 0, 0.3992], ["Sn", "3a", 0, 0, 0], ["F", "6c", 0, 0, 0.0489], ["F", "6c", 0, 0, 0.15], ["F", "6c", 0, 0, 0.2507], ["F", "6c", 0, 0, 0.3491], ["F", "6c", 0, 0, 0.4496]], "relaxed_in": "r²SCAN", "starting_structure": "a calculated one from the Alexandria database"}, "ground_state": {"method": "r²SCAN", "program": "dft", "energy_above_hull_meV_per_atom": 33, "magnetic_order": "none"}, "notes_on_the_results": {"notes": ["Holes, whose edge lies at a point near k = (0.33, 0.33, 0): 2.41 mₑ in the ab plane and over 100000 along c, with a harmonic mean of 3.61. Their density-of-states mass, with all bands and valleys, is 5.35 mₑ. At the edge's own wavevector, the next band lies 1.17 eV lower. Among the states within 0.1 eV of the edge, that vertical distance falls to about 1.07 eV."], "on_the_method": {"known_error": "We have no test on bands as narrow as its holes', whose masses depend strongly on the functional, and whose real carriers often hop as small polarons."}}, "run_times": {"this_property": ["r²SCAN single point with band energies (15 atoms, 49 k-points, bands at 28 k-points): 24 s on 4 vCPUs (Intel Xeon).", "r²SCAN single point with band energies, 5 runs (15 atoms, 49 k-points): from 8 s (bands at 153 k-points) to 58 s (bands at 320 k-points) on 16 vCPUs, summing to 2.4 min.", "BoltzTraP2, band interpolation and Boltzmann transport (15 atoms, 4 bands, 601 irreducible k-points): 16 s on 4 vCPUs (AMD EPYC).", "Together these used 41 vCPU-minutes."]}}